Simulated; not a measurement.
{"formula": "Cs2(N3)Br", "space_group": "P4/mbm", "property": "Seebeck coefficient against doping and temperature", "of": {"carriers": "electrons"}, "method": {"name": "Boltzmann equation at a constant relaxation time, on HSE06's bands with spin–orbit coupling", "program": "The DFT code and BoltzTraP2 26.3.1", "known_error": "In our only tests with gaps over 1 eV in r²SCAN, on three oxides and TiCoSb, whose gaps reach 2.2 eV, it fell short of all 14 measured coefficients, typically by a third. Our tests had bands that were fitted to HSE06's levels at fewer k-points. Our checks add no k-points between the lines that a note describes, so a value can occasionally be off by several times what they show, above all where many bands cross near an edge, as in a supercell."}, "notes": ["Each mass is that of one parabolic band with as many electrons and the same conductivity or Seebeck coefficient.", "The values without an axis are for grains of all orientations side by side.", "While one sign of carrier conducts, the coefficient depends on how the relaxation time changes with energy, and not on its length. The second set of values has scattering in proportion to the density of states, which in doped crystals missed measurements by more, nearly always falling short, and sometimes had the wrong sign.", "Doping only moves the Fermi level in the static crystal's bands, which is crude at 10²¹ per cm³. Phonon drag and polarons are left out, and whether the crystal can be so doped or so heated isn't calculated.", "The remaining notes are on the crystal's structure and ground state.", "r²SCAN makes azides too stable beside N₂. So an azide can seem stable though the real one would release energy by giving off N₂.", "The gap in r²SCAN+rVV10 is typically 20 to 30% too narrow, by our tests."], "values": {"net_doping_per_cm3": [1e+18, 1e+19, 1e+20, 1e+21], "seebeck_coefficient_microvolt_per_K": {"300 K": [-451, -258, -116, -36], "600 K": [-576, -380, -205, -74], "900 K": [-649, -452, -263, -109]}, "seebeck_coefficient_with_scattering_by_density_of_states_microvolt_per_K": {"300 K": [-394, -202, -44, -16], "600 K": [-487, -291, -117, -29], "900 K": [-554, -357, -174, -46]}, "seebeck_coefficient_by_axis_microvolt_per_K": {"a": {"300 K": [-452, -260, -121, -37], "600 K": [-582, -387, -211, -73], "900 K": [-654, -456, -267, -105]}, "c": {"300 K": [-443, -250, -91, -24], "600 K": [-543, -347, -168, -80], "900 K": [-621, -424, -240, -143]}}, "conductivity_over_relaxation_time_1e18_per_ohm_m_s": {"300 K": [0.043, 0.43, 4.1, 35], "600 K": [0.04, 0.4, 3.9, 34], "900 K": [0.038, 0.38, 3.7, 32]}, "conductivity_over_relaxation_time_by_axis_1e18_per_ohm_m_s": {"a": {"300 K": [0.052, 0.52, 5.1, 49], "600 K": [0.051, 0.51, 5.0, 47], "900 K": [0.049, 0.49, 4.9, 43]}, "c": {"300 K": [0.024, 0.24, 2.1, 9.2], "600 K": [0.019, 0.19, 1.7, 9.5], "900 K": [0.015, 0.15, 1.4, 10]}}, "fermi_level_above_the_conduction_band_bottom_eV": {"300 K": [-0.07, 0.0, 0.1, 0.33], "600 K": [-0.2, -0.08, 0.06, 0.32], "900 K": [-0.36, -0.18, 0.01, 0.29]}, "conductivity_mass_in_electron_masses": {"300 K": [0.66, 0.66, 0.69, 0.8], "600 K": [0.7, 0.7, 0.72, 0.82], "900 K": [0.74, 0.75, 0.76, 0.87]}, "seebeck_mass_in_electron_masses": {"300 K": [0.72, 0.73, 0.93, 1.2], "600 K": [0.95, 0.96, 1.1, 1.3], "900 K": [1.1, 1.1, 1.2, 1.3]}, "highest_power_factor_over_relaxation_time_1e10_W_per_m_K2_s": {"300 K": 7.7, "600 K": 22, "900 K": 39}, "doping_at_that_power_factor_per_cm3": {"300 K": 3e+20, "600 K": 4e+20, "900 K": 7e+20}, "seebeck_coefficient_at_that_power_factor_microvolt_per_K": {"300 K": -81, "600 K": -122, "900 K": -131}, "with_a_coefficient_of_at_least_100_microvolt_per_K": {"highest_power_factor_over_relaxation_time_1e10_W_per_m_K2_s": {"300 K": 6.7}, "doping_at_that_power_factor_per_cm3": {"300 K": 2e+20}, "seebeck_coefficient_at_that_power_factor_microvolt_per_K": {"300 K": -101}}, "gap_of_these_bands_eV": 5.27}, "structure": {"cell": {"a": 6.266, "c": 8.15}, "sites": [["Cs", "4e", 0, 0, 0.2462], ["N", "2c", 0, 0.5, 0.5], ["N", "4h", 0.1329, 0.6329, 0.5], ["Br", "2d", 0, 0.5, 0]], "relaxed_in": "r²SCAN+rVV10", "starting_structure": "a calculated one from the Materials Cloud three-dimensional crystals database, as copied in the data set Massive Atomic Diversity"}, "ground_state": {"method": "r²SCAN+rVV10", "program": "dft", "energy_above_hull_meV_per_atom": 0, "magnetic_order": "none"}, "notes_on_the_results": {"notes": ["HSE06's levels were calculated at every k-point. A rough fit to them, from r²SCAN's bands, served only to choose the first of those k-points.", "The bands have a gap of 5.27 eV, against a gap of 4.49 eV in r²SCAN with spin–orbit coupling.", "Within 0.3 eV of their bottom, the conduction bands have minima at Z (one valley), at Γ (one valley, 0.12 eV higher) and at Z (one valley, 0.15 eV higher). Valleys with a barrier of under 15 meV between them count as one. Where two bands cross, the interpolation can make the crossing look like a valley.", "The sums count the calculated bands' states within 1.2 eV of the band edges, with BoltzTraP2's limit on the Fermi function's argument (fd._FD_XMAX) set to 60. For the second set, our script finds the mean squared velocity at each energy in bins of 0.005 meV, on up to eight randomly shifted k-meshes.", "BoltzTraP2 interpolated the bands from 192 k-points that symmetry leaves distinct, and misses further points near the edges by about 1 meV. The crystal's lattice planes lie up to 8.1 Å apart, so each k-point near a band edge was put on a line of 12 across the zone, at right angles to those planes. As a check, the sums were repeated with lines of half as many, and with a Fourier series that is smoother from one line to the next, each time with other random shifts. That changes the given tables of Seebeck coefficients and conductivities by 5% or less, with a coefficient's size taken as at least 86 μV/K and at most 500.", "The highest power factor is sought among the dopings of 10¹⁷ to 10²¹ per cm³ that give the coefficient the carriers' own sign, and leave the Fermi level within 0.5 eV of the gap. At 300 K its coefficient is under 100 μV/K in size, so the carriers' own conduction of heat would leave a poor thermoelectric."]}, "run_times": {"this_property": ["r²SCAN single point, 2 runs (12 atoms): 7 s (36 k-points) and 8 s (108 k-points) on 4 vCPUs (AMD EPYC).", "r²SCAN single point with band energies (12 atoms, 36 k-points, bands at 65 k-points): 6 s on 16 vCPUs (AMD EPYC).", "r²SCAN single point with band energies (12 atoms, 36 k-points, bands at 17 k-points): 7 s on 4 vCPUs (AMD EPYC).", "r²SCAN+SOC single point with band energies, 7 runs (12 atoms, 36 k-points): from 5 s (bands at 6 k-points) to 24 s (bands at 52 k-points) on 16 vCPUs, summing to 86 s.", "Gaussian-process model of a hybrid's correction to the bands, 5 runs: 1 to 2 s each on 4 vCPUs (AMD EPYC), summing to 8 s.", "HSE06+SOC single point with band energies, 4 runs (12 atoms, 3×3×3 k-mesh, light settings): from 54 s to 2.3 min (both of those: bands at 12 k-points) on 16 vCPUs, summing to 6.5 min.", "HSE06+SOC single point with band energies, 2 runs (12 atoms, 3×3×3 k-mesh, light settings): 12 min (bands at 115 k-points) and 17 min (bands at 106 k-points) on 16 vCPUs (Intel Xeon).", "BoltzTraP2, band interpolation and Boltzmann transport, 3 runs (12 atoms, 15 bands): from 20 s to 23 s (both of those: 192 irreducible k-points) on 4 vCPUs (AMD EPYC), summing to 63 s.", "BoltzTraP2, band interpolation and search for valleys (12 atoms, 15 bands, 78 irreducible k-points): 3 s on 4 vCPUs (AMD EPYC).", "Together these used 9.9 vCPU-hours."]}}